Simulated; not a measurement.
{"formula": "LiLa3SiS7", "space_group": "P6_3", "property": "spin–orbit splittings at the band edges", "method": {"name": "r²SCAN with spin–orbit coupling", "program": "dft", "known_error": "In our tests on 11 semiconductors with no atom heavier than tellurium, r²SCAN's split-off energies were typically 5% under the measured ones (in Carrier and Wei, arXiv:cond-mat/0403409), while its gaps are usually too narrow, and its spin splittings have had only one test against measurement (Sakano et al., arXiv:1205.3005)."}, "notes": ["The bands, and so the gap, were made self-consistent with spin–orbit coupling, with no atom moved.", "The remaining notes are on the crystal's structure and ground state.", "The gap in r²SCAN is typically 20 to 30% too narrow, by our tests."], "structure": {"cell": {"a": 10.386, "c": 5.786}, "sites": [["Li", "2a", 0, 0, 0], ["La", "6c", 0.1227, 0.3573, 0.2424], ["Si", "2b", "1/3", "2/3", 0.6564], ["S", "2b", "1/3", "2/3", 0.0187], ["S", "6c", 0.0818, 0.2414, 0.7568], ["S", "6c", 0.1167, 0.5917, 0.5176]], "relaxed_in": "r²SCAN", "starting_structure": "a guess, made by putting other elements into another crystal's structure, and relaxing or resizing it with learned potentials"}, "values": {"r²SCAN_gap_without_the_coupling_eV": 2.29, "r²SCAN_gap_with_the_coupling_eV": 2.27, "valence_top_at": "Γ", "conduction_bottom_at": "K", "valence_split_off_energy_eV": 0.14, "valence_spin_splitting_meV": 0, "valence_spin_splitting_coefficient_α_eV_Å": 0.05, "conduction_spin_splitting_meV": 0}, "ground_state": {"method": "r²SCAN", "program": "dft", "energy_above_hull_meV_per_atom": 0, "magnetic_order": "none"}, "notes_on_the_results": {"notes": ["Without the coupling, the valence edge at Γ has three levels within 159 meV. With it, the second pair of levels there lies 135 meV lower than the first, and the third 245 meV lower. That fits one threefold level which the crystal field has split, with a split-off energy of 139 meV, though the levels' orbitals weren't examined.", "Without the coupling, the conduction edge isn't a threefold level that lies clear of the other bands, so it gets no split-off energy.", "Spins at the valence edge: the band's two branches lie within 1 meV of each other. Near Γ they part by 2αk, with a linear coefficient α of 0.05 eV Å across [0 0 1] and under 0.05 along it. The spins mix Rashba's pattern with a radial one. Their component along any one axis makes up at most 46% of their squared length, with each direction of k weighted by its splitting squared. Rashba's pattern makes up 38% of the spins' squared length, with the same weights.", "Spins at the conduction edge: the band's two branches lie within 1 meV of each other. The edge is a valley away from the k-points at which time reversal makes them meet, so it has no linear coefficient."]}, "run_times": {"this_property": ["r²SCAN+SOC single point with band energies (24 atoms, 36 k-points, with a search for the band edges over many further k-points): 87 s on 16 vCPUs (AMD EPYC)."]}}